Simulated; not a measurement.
{"formula": "La4TiO4Se4", "space_group": "C2/m", "property": "spin–orbit splittings at the band edges", "method": {"name": "r²SCAN with spin–orbit coupling", "program": "dft", "known_error": "In our tests on 11 semiconductors with no atom heavier than tellurium, r²SCAN's split-off energies were typically 5% under the measured ones (in Carrier and Wei, arXiv:cond-mat/0403409), while its gaps are usually too narrow, and its spin splittings have had only one test against measurement (Sakano et al., arXiv:1205.3005)."}, "notes": ["The bands, and so the gap, were made self-consistent with spin–orbit coupling, with no atom moved.", "The crystal has an inversion, which with time reversal keeps every level twofold, so no band's spins are split."], "values": {"r²SCAN_gap_without_the_coupling_eV": 0.83, "r²SCAN_gap_with_the_coupling_eV": 0.78, "valence_top_at": "Γ", "conduction_bottom_at": "Γ", "valence_spin_splitting_meV": 0, "valence_spin_splitting_coefficient_α_eV_Å": 0, "conduction_spin_splitting_meV": 0, "conduction_spin_splitting_coefficient_α_eV_Å": 0}, "structure": {"cell": {"a": 16.536, "b": 3.924, "c": 10.017, "beta": 117.81}, "sites": [["La", "4i", 0.2245, 0, 0.3222], ["La", "4i", 0.4762, 0, 0.6724], ["Ti", "2a", 0, 0, 0], ["O", "4i", 0.0497, 0, 0.2126], ["O", "4i", 0.3176, 0, 0.5914], ["Se", "4i", 0.1154, 0, 0.6292], ["Se", "4i", 0.3854, 0, 0.9823]], "relaxed_in": "r²SCAN", "starting_structure": "a calculated one, made by putting other elements into a structure from the Materials Project or the Crystallography Open Database and relaxing it with the learned potential PET-OMat"}, "ground_state": {"method": "r²SCAN", "program": "dft", "energy_above_hull_meV_per_atom": 17, "magnetic_order": "none"}, "notes_on_the_results": {"notes": ["Without the coupling, neither edge is a threefold level that lies clear of the other bands, so no split-off energy is given.", "The remaining notes are on the crystal's structure and ground state.", "At its size, the gap in r²SCAN is typically 20 to 40% too narrow, by our tests, and can be under half the real one."]}, "run_times": {"this_property": ["r²SCAN+SOC single point with band energies (13 atoms, 60 k-points, with a search for the band edges over many further k-points): 23 s on 16 vCPUs (AMD EPYC)."]}}